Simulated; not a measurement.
{"formula": "ZnTiO3", "space_group": "R3c", "property": "point defect", "of": {"defect": "Ti on Zn's site"}, "method": {"name": "HSE06 supercell at one k-point, with the atoms held where r²SCAN left them after a search in PBEsol, and corrected for its size", "program": "VASP 6.6.1, with our DFT code for the band gap and the permittivities, and pydefect 0.10.1 for the correction", "known_error": "This sort of defect wasn't checked systematically, but donors' levels deeper than 0.1 eV were 0.3 eV from measured ones on average, and anion vacancies' 0.5 eV."}, "notes": ["Charges from +2 to −2 were calculated, in a supercell of 80 atoms whose images lie 10.2 Å apart. There, at one mean-value k-point, away from Γ, VASP relaxed 18 defect structures with PBEsol, and then, with r²SCAN, the best at each charge that the defect held. A relaxation stops, often at its first step in the second functional, once it is predicted to gain under 4 meV more in the first or 8 meV in the second, and that gain is counted. One that runs out of steps may have up to 50 meV left. The size correction (after Kumagai and Oba) uses a static permittivity of 28 to 37 by axis.", "Where Ti has a partly filled d or f shell, its levels are less sure, since its structures and spins are r²SCAN's, and a hybrid too can misplace such a shell.", "Each charge's spin was chosen in PBEsol, at a k-point that splits degenerate levels, so a higher one may be the true one. Only the nearest neighbours are listed, so longer bonds may be left out.", "In such a compound of Ti, HSE06's gap may be too wide as well as too narrow, and the levels' depths err with it.", "The remaining notes are on the crystal's structure and ground state.", "A real form can lie above another if it is made at high pressure or temperature. DFT can also misrank two forms, as r²SCAN puts rutile above anatase, and hcp Co above bcc.", "In a wide-gap oxide of Ti, V, Nb, Ta, Mo or W, the gap in r²SCAN is typically 0 to 15% below the measured edge of absorption, by our tests."], "caution": "Some of these results are doubtful; see the notes after them.", "structure": {"cell": {"a": 5.083, "c": 13.752}, "sites": [["Zn", "6a", 0, 0, 0], ["Ti", "6a", 0, 0, 0.2204], ["O", "18b", 0.0429, 0.3434, 0.2829]], "relaxed_in": "r²SCAN", "starting_structure": "a calculated one from the Materials Project"}, "values": {"host_band_gap_eV": 4.57, "stable_charges": null, "transition_levels": [{"charges": "+2/+1", "above_valence_band_eV": 3.51, "below_conduction_band_eV": 1.06}, {"charges": "+1/-1", "above_valence_band_eV": null, "below_conduction_band_eV": null}, {"charges": "-1/-2", "above_valence_band_eV": null, "below_conduction_band_eV": null}]}, "ground_state": {"method": "r²SCAN", "program": "our DFT code", "energy_above_hull_meV_per_atom": 35, "magnetic_order": "none"}, "notes_on_the_results": {"notes": ["VASP then ran HSE06 on five of the defect's structures and on the perfect cell, with the atoms held. Those are the states that were stable in r²SCAN or might become so, and the hybrid hasn't tested any other charge. The valence-band top is the perfect cell's highest level, moved by r²SCAN's step from its k-point to the true top, and the gap of 4.6 eV is HSE06's by our DFT code.", "The study in r²SCAN has these doubts. At a charge of −1, but for the move of the conduction-band bottom to HSE06's, electrons are bound hardly more deeply than in the perfect crystal, if at all, and may lie on the host. So that charge isn't counted. Whether a charge more negative than +1 is stable isn't known, since that turns on an energy that this method can't give. The hybrid ran only on its structures, so a level beside a charge of −1 isn't settled here either.", "At a charge of 0 it was run only without spin, between two states that have spin. So a lower state there may have been missed, and the level that skips it isn't settled.", "As the Fermi level rises through the gap, the defect's charge seems to go from +2 to +1, then −1, then −2. (+2/+1) lies 3.51 eV above the valence-band top and 1.06 eV below the conduction-band bottom. (+1/−1) isn't settled, and came out 4.03 eV above the valence-band top and 0.54 eV below the conduction-band bottom. It takes more than one electron at once (negative U), and there the charge 0 lies 0.28 eV higher. (−1/−2) isn't settled, and came out 4.16 eV above the valence-band top and 0.41 eV below the conduction-band bottom.", "Counting from the valence-band top, the study from r²SCAN's energies, in the same gap, has (+2/+1) at 3.50 eV; (+1/−1) at 3.79 eV; (−1/−2) at 4.13 eV. Not all of that study's levels are settled.", "At a charge of +2, it has 6 O at 1.89 to 2.08 Å, where Zn had 6 O at 2.01 to 2.24 Å. At a charge of +1, with one unpaired electron and 70% of the atoms' spin on one Ti, it has 6 O at 1.95 to 2.08 Å, where Zn had 6 O at 2.01 to 2.24 Å. At a charge of −1, with three unpaired electrons and 62% of the atoms' spin on three Ti, it has 6 O at 1.99 to 2.09 Å, where Zn had 6 O at 2.01 to 2.24 Å. At a charge of −2, with two unpaired electrons and 80% of the atoms' spin on five Ti, it has 6 O at 2.01 to 2.08 Å, where Zn had 6 O at 2.01 to 2.24 Å, and lies 0.3 Å off the site.", "At a charge of −1, HSE06 leaves a force of 1.3 eV/Å, net of any in the perfect cell, on an atom, so that state might gain up to some tenths of an eV by relaxing.", "The remaining notes are on the crystal's structure and ground state.", "Another structure of this formula, one from the Materials Project in space group R-3, lies 26 meV per atom below the crystal."]}, "run_times": {"this_property": ["Our DFT code, r²SCAN single point (10 atoms, 108 k-points): 6 s on 4 vCPUs (Intel Xeon 6975P-C).", "Our DFT code, HSE06 single point with band energies (10 atoms, 4×4×4 k-mesh, bands at 2 k-points): 19 s on 16 vCPUs (AMD EPYC).", "Our DFT code, r²SCAN single point with band energies (10 atoms, 6×6×6 k-mesh, bands at 4 k-points): 11 s on 4 vCPUs (AMD EPYC).", "Our DFT code, r²SCAN DFPT Γ-point phonons, permittivity and Born charges with their ground state (10 atoms, 108 k-points, further k-points of its own for the field's response): 24 s on 4 vCPUs (AMD EPYC 9R45).", "pydefect, finite-size charge corrections, 20 runs: 2 to 3 s each on 4 vCPUs, summing to 44 s.", "Its runs, timed or not, include those on the perfect crystal, and the semilocal search for the defect's structures."]}}